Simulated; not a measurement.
{"material": "SnP₃ on BeTe(110)", "family": "metallic compounds on III–V and II–VI semiconductors", "design": {"semiconductor": "BeTe", "face": "(110)", "contact": "SnP3"}, "name": "SnP₃ on BeTe(110)", "semiconductor": "BeTe", "semiconductor_face": "(110)", "contact": "SnP3", "contact_structure": "relaxed from COD 1527463", "contact_space_group": "R-3m", "spin": "none, so any magnetic order is left out", "terminating_element": null, "segregated_element": null, "method": "Periodic cells of alternating semiconductor and contact, each with two interfaces and its own orientation of the contact, which takes the strain. The learned potential PET-MAD chose each cell's endings and arrangement. Our DFT code then relaxed all but the semiconductor's middle in r²SCAN (PAW, 480 eV). A barrier joins r²SCAN's Fermi level to the bulk's HSE06 band edges through the electrostatic potential in that middle, with spin–orbit coupling in the valence edge. It and the interface energy are means of the cell's two interfaces. The interface energy is against the bulk semiconductor and the strained contact, whose strain energy is the learned potential's, at the chemical potentials given, which are in the middle of any range that is left free, and against the pure element for any added atoms. That with no reservoir has each cell at the potentials that favour it least, of those that the two crystals allow. A relaxation has settled once its forces are under 0.12 eV/Å and the next step promises under 0.03 eV, or once they are under 0.35 eV/Å and two steps have gained under 0.03 eV.", "check_against_measurements": {"summary": "This method failed its comparison with measurements on such contacts. Against 47 published barriers of cleanly laid contacts on III–V crystals, nearly all pure metals and two on an antimony-covered face, it was 0.30 eV off (root mean square), and 0.19 eV too low on average. The difference between two contacts on one crystal was 0.22 eV off, which is worse than the 0.17 eV of predicting none, though the difference between two semiconductors under one metal did beat that. These compounds, the ordered alloys and interface energies are unchecked. So these values are this method's, and aren't known to be a real contact's.", "properties": {}}, "notes": ["every interface is clean and at 0 K; the search lets the outer 3 to 4 Å of each crystal mix, which for a reactive metal can take up most or all of the contact, as that may be only 11 Å thick", "the search is short and can miss the lowest arrangement, and the barriers have no image lowering or band bending", "the k-mesh is shifted to leave out the zone's centre, so states at a band's very edge aren't sampled; a negative barrier means that the Fermi level lies in the band, and its size is rough", "VASP supplied the band edges' small steps from the k-mesh to the true extrema, and the spin–orbit shift", "the comparison with measurements above has no II–VI crystal; in a separate one, electron barriers on ZnS, ZnTe and CdTe were nearly 0.4 eV too low"], "electron_barrier_eV": 1.64, "hole_barrier_eV": 0.76, "hse06_band_gap_eV": 2.41, "interface_energy_J_per_m2": 0.83, "interface_energy_with_no_reservoir_J_per_m2": 0.91, "values_are": "means over the cells", "cells_without_a_result": 0, "barrier_standard_error_eV": 0.2, "barrier_standard_error_is": "from these cells' scatter", "chemical_potentials_against_the_elements_eV": {"Be": -0.47, "Te": -0.47, "Sn": -0.11, "P": -0.04}, "cells": [{"contact_face": "(11-23)", "contact_strains_percent": [4.3, -1.4], "area_angstrom2": 68.0, "formula": "Be41P25Sn11Te42", "electron_barrier_eV": 1.44, "hole_barrier_eV": 0.97, "interface_energy_J_per_m2": 0.8, "rough_electron_barriers_at_the_semiconductors_upper_and_lower_faces_from_the_field_in_its_middle_eV": [1.26, 1.62], "k_mesh": [6, 2, 1], "largest_force_eV_per_angstrom": 0.069, "relaxation_settled": true, "thickest_mixed_layer_angstrom": 0.0, "contact_atoms": 36, "contact_atoms_over_3.6_angstrom_from_the_semiconductors": 28, "structure_from_the_learned_potential": {"lattice_angstrom": [[0.0, 5.66, 0.0], [-12.007, 0.0, 0.0], [1.421, -0.599, 40.562]], "species": ["P", "P", "Sn", "P", "P", "P", "P", "Sn", "P", "Sn", "Sn", "Te", "Te", "Te", "Be", "Be", "Be", "Be", "Te", "Be", "Te", "Te", "Te", "Te", "Te", "Be", "Be", "Be", "Be", "Be", "Be", "Te", "Te", "Te", "Te", "Te", "Te", "Be", "Be", "Be", "Te", "Te", "Te", "Be", "Be", "Be", "Te", "Te", "Te", "Be", "Be", "Be", "Te", "Te", "Te", "Be", "Be", "Be", "Te", "Te", "Te", "Be", "Be", "Be", "Te", "Te", "Te", "Be", "Be", "Be", "Te", "Te", "Te", "Be", "Be", "Be", "Te", "Te", "Te", "Be", "Be", "Be", "Be", "Te", "Be", "Te", "Be", "Te", "Be", "Be", "Te", "Te", "Te", "Be", "Sn", "Sn", "P", "P", "P", "P", "Sn", "P", "P", "P", "Sn", "P", "P", "P", "P", "Sn", "P", "P", "Sn", "P", "P", "P", "P", "Sn", "P"], "cartesian_positions_angstrom": [[-4.857, 0.583, -18.462], [-11.034, 0.3, -18.362], [-5.273, 3.409, -18.06], [-10.905, 3.768, -17.889], [-2.519, 3.98, -17.397], [-2.935, 0.508, -17.394], [-8.732, 3.549, -17.33], [-8.778, 0.99, -17.13], [-7.545, 4.796, -15.963], [-0.498, 3.923, -15.741], [-4.036, 5.47, -14.71], [-6.172, 1.676, -14.217], [-10.045, 1.418, -14.161], [-1.821, 1.668, -14.09], [-8.039, 5.665, -14.01], [-12.026, 5.709, -13.918], [-10.001, 2.828, -12.072], [-5.994, 2.811, -12.037], [-8.001, 4.241, -12.041], [-1.988, 2.861, -11.943], [0.013, 4.268, -11.959], [-3.998, 4.225, -11.94], [-9.996, 1.427, -10.038], [-6.012, 1.405, -10.027], [-1.994, 1.402, -9.993], [-8.01, 5.651, -10.026], [-11.987, 5.681, -9.964], [-4.011, 5.664, -9.981], [-6.01, 2.822, -8.016], [-9.997, 2.827, -8.013], [-2.001, 2.832, -8.0], [-8.005, 4.248, -8.013], [-11.999, 4.24, -7.993], [-4.004, 4.24, -7.992], [-2.001, 1.415, -6.004], [-10.006, 1.415, -6.004], [-6.004, 1.415, -6.004], [0.0, 0.0, -6.004], [-8.005, 0.0, -6.004], [-4.002, 0.0, -6.004], [0.0, 4.245, -4.002], [-8.005, 4.245, -4.002], [-4.002, 4.245, -4.002], [-10.006, 2.83, -4.002], [-6.004, 2.83, -4.002], [-2.001, 2.83, -4.002], [-10.006, 1.415, -2.001], [-6.004, 1.415, -2.001], [-2.001, 1.415, -2.001], [-8.005, 0.0, -2.001], [-4.002, 0.0, -2.001], [0.0, 0.0, -2.001], [-8.005, 4.245, 0.0], [-4.002, 4.245, 0.0], [0.0, 4.245, 0.0], [-6.004, 2.83, 0.0], [-2.001, 2.83, 0.0], [-10.006, 2.83, 0.0], [-6.004, 1.415, 2.001], [-2.001, 1.415, 2.001], [-10.006, 1.415, 2.001], [-4.002, 0.0, 2.001], [0.0, 0.0, 2.001], [-8.005, 0.0, 2.001], [-4.002, 4.245, 4.002], [0.0, 4.245, 4.002], [-8.005, 4.245, 4.002], [-2.001, 2.83, 4.002], [-10.006, 2.83, 4.002], [-6.004, 2.83, 4.002], [-2.001, 1.415, 6.004], [-10.006, 1.415, 6.004], [-6.004, 1.415, 6.004], [0.0, 0.0, 6.004], [-8.005, 0.0, 6.004], [-4.002, 0.0, 6.004], [-12.0, 4.23, 7.969], [-4.027, 4.248, 8.029], [-7.983, 4.256, 8.032], [-2.018, 2.849, 7.963], [-9.98, 2.838, 7.971], [-6.012, 2.805, 8.051], [-11.99, 5.662, 9.932], [-2.008, 1.366, 9.939], [-4.047, 5.659, 10.043], [-9.986, 1.398, 9.964], [-7.982, 5.629, 10.08], [-6.012, 1.442, 10.162], [-1.93, 3.114, 11.497], [-9.99, 3.199, 11.484], [0.012, 4.345, 11.968], [-3.956, 4.215, 12.082], [-8.076, 4.366, 12.185], [-6.115, 2.934, 12.16], [-2.802, 0.533, 14.089], [-6.103, 2.303, 14.745], [-6.18, 5.372, 15.312], [-12.448, 2.968, 15.148], [-0.624, 5.184, 15.205], [-4.149, 5.13, 16.117], [-9.891, 5.686, 15.827], [-4.048, 2.894, 16.37], [-10.462, 2.796, 16.103], [-7.369, 5.149, 17.159], [-1.554, 2.54, 17.486], [-7.252, 2.922, 17.279], [-1.227, 5.524, 17.329], [-5.24, 2.729, 18.249], [-11.18, 5.368, 18.208], [-5.075, 5.685, 18.66], [-10.999, 3.138, 18.233], [-2.722, 5.372, 20.015], [-8.705, 2.679, 19.655], [-2.478, 3.14, 20.124], [-8.596, 5.48, 20.196], [-12.444, 3.011, 21.056], [-6.514, 5.352, 20.976], [-12.145, 0.272, 20.913], [-6.309, 3.149, 21.271]]}, "structure_relaxed_in_r2scan": {"lattice_angstrom": [[0.0, 5.66, 0.0], [-12.007, 0.0, 0.0], [1.456, -0.652, 40.582]], "species": ["P", "P", "Sn", "P", "P", "P", "P", "Sn", "P", "Sn", "Sn", "Te", "Te", "Te", "Be", "Be", "Be", "Be", "Te", "Be", "Te", "Te", "Te", "Te", "Te", "Be", "Be", "Be", "Be", "Be", "Be", "Te", "Te", "Te", "Te", "Te", "Te", "Be", "Be", "Be", "Te", "Te", "Te", "Be", "Be", "Be", "Te", "Te", "Te", "Be", "Be", "Be", "Te", "Te", "Te", "Be", "Be", "Be", "Te", "Te", "Te", "Be", "Be", "Be", "Te", "Te", "Te", "Be", "Be", "Be", "Te", "Te", "Te", "Be", "Be", "Be", "Te", "Te", "Te", "Be", "Be", "Be", "Be", "Te", "Be", "Te", "Be", "Te", "Be", "Be", "Te", "Te", "Te", "Be", "Sn", "Sn", "P", "P", "P", "P", "Sn", "P", "P", "P", "Sn", "P", "P", "P", "P", "Sn", "P", "P", "Sn", "P", "P", "P", "P", "Sn", "P"], "cartesian_positions_angstrom": [[-4.878, 0.569, -18.452], [-11.08, 0.311, -18.387], [-5.277, 3.41, -17.98], [-10.905, 3.788, -17.876], [-2.458, 4.004, -17.48], [-2.923, 0.513, -17.411], [-8.721, 3.591, -17.318], [-8.792, 1.028, -17.117], [-7.538, 4.838, -15.965], [-0.479, 4.024, -15.784], [-4.013, 5.461, -14.759], [-6.157, 1.648, -14.186], [-10.044, 1.421, -14.105], [-1.819, 1.684, -14.108], [-8.037, 5.676, -13.999], [-12.029, 5.738, -13.878], [-10.014, 2.831, -12.046], [-5.987, 2.796, -12.023], [-8.001, 4.23, -12.035], [-1.997, 2.859, -11.953], [0.002, 4.271, -11.947], [-4.005, 4.224, -11.936], [-9.998, 1.425, -10.023], [-6.013, 1.401, -10.011], [-2.0, 1.406, -9.993], [-8.009, 5.648, -10.026], [-11.994, 5.685, -9.962], [-4.01, 5.659, -9.981], [-6.01, 2.824, -8.015], [-9.997, 2.831, -8.01], [-2.003, 2.833, -8.003], [-8.005, 4.247, -8.009], [-12.002, 4.242, -7.992], [-4.006, 4.24, -7.989], [-2.001, 1.415, -6.004], [-10.006, 1.415, -6.004], [-6.004, 1.415, -6.004], [0.0, 0.0, -6.004], [-8.005, 0.0, -6.004], [-4.002, 0.0, -6.004], [0.0, 4.245, -4.002], [-8.005, 4.245, -4.002], [-4.002, 4.245, -4.002], [-10.006, 2.83, -4.002], [-6.004, 2.83, -4.002], [-2.001, 2.83, -4.002], [-10.006, 1.415, -2.001], [-6.004, 1.415, -2.001], [-2.001, 1.415, -2.001], [-8.005, 0.0, -2.001], [-4.002, 0.0, -2.001], [0.0, 0.0, -2.001], [-8.005, 4.245, 0.0], [-4.002, 4.245, 0.0], [0.0, 4.245, 0.0], [-6.004, 2.83, 0.0], [-2.001, 2.83, 0.0], [-10.006, 2.83, 0.0], [-6.004, 1.415, 2.001], [-2.001, 1.415, 2.001], [-10.006, 1.415, 2.001], [-4.002, 0.0, 2.001], [0.0, 0.0, 2.001], [-8.005, 0.0, 2.001], [-4.002, 4.245, 4.002], [0.0, 4.245, 4.002], [-8.005, 4.245, 4.002], [-2.001, 2.83, 4.002], [-10.006, 2.83, 4.002], [-6.004, 2.83, 4.002], [-2.001, 1.415, 6.004], [-10.006, 1.415, 6.004], [-6.004, 1.415, 6.004], [0.0, 0.0, 6.004], [-8.005, 0.0, 6.004], [-4.002, 0.0, 6.004], [-12.0, 4.236, 7.974], [-4.018, 4.251, 8.024], [-7.983, 4.254, 8.021], [-2.012, 2.845, 7.974], [-9.981, 2.839, 7.974], [-6.005, 2.808, 8.049], [-11.985, 5.662, 9.946], [-1.999, 1.374, 9.956], [-4.03, 5.652, 10.043], [-9.979, 1.392, 9.96], [-7.969, 5.628, 10.066], [-6.003, 1.435, 10.134], [-1.925, 3.099, 11.56], [-9.977, 3.188, 11.49], [0.031, 4.348, 11.979], [-3.952, 4.23, 12.072], [-8.051, 4.355, 12.15], [-6.096, 2.919, 12.139], [-2.873, 0.583, 14.106], [-6.111, 2.261, 14.732], [-6.247, 5.339, 15.29], [-12.469, 3.01, 15.146], [-0.715, 5.22, 15.228], [-4.208, 5.133, 16.092], [-9.914, 5.748, 15.71], [-4.069, 2.938, 16.428], [-10.446, 2.858, 16.028], [-7.498, 5.144, 17.108], [-1.56, 2.56, 17.542], [-7.301, 2.96, 17.323], [-1.307, 5.498, 17.367], [-5.287, 2.783, 18.278], [-11.234, 5.392, 18.172], [-5.106, 5.672, 18.697], [-10.954, 3.21, 18.18], [-2.722, 5.329, 20.018], [-8.73, 2.621, 19.671], [-2.42, 3.132, 20.135], [-8.596, 5.378, 20.195], [-12.35, 3.075, 20.967], [-6.51, 5.273, 21.003], [-12.065, 0.291, 20.873], [-6.209, 3.113, 21.3]]}}, {"contact_face": "(10-11)", "contact_strains_percent": [1.9, -4.2], "area_angstrom2": 90.6, "formula": "Be51P50Sn18Te52", "electron_barrier_eV": 1.85, "hole_barrier_eV": 0.56, "interface_energy_J_per_m2": 0.87, "rough_electron_barriers_at_the_semiconductors_upper_and_lower_faces_from_the_field_in_its_middle_eV": [1.5, 2.19], "k_mesh": [4, 2, 1], "largest_force_eV_per_angstrom": 0.067, "relaxation_settled": true, "thickest_mixed_layer_angstrom": 0.0, "contact_atoms": 68, "contact_atoms_over_3.6_angstrom_from_the_semiconductors": 54, "structure_from_the_learned_potential": {"lattice_angstrom": [[-8.005, 0.0, 0.0], [-4.002, -11.32, 0.0], [-3.441, -5.169, 42.905]], "species": ["P", "P", "P", "P", "P", "P", "P", "P", "Sn", "P", "Sn", "P", "Sn", "Sn", "P", "Sn", "P", "P", "P", "Te", "Be", "Be", "Be", "Te", "Be", "Te", "Te", "Be", "Te", "Te", "Te", "Te", "Be", "Be", "Be", "Be", "Be", "Be", "Be", "Te", "Te", "Te", "Te", "Te", "Te", "Te", "Te", "Be", "Be", "Be", "Be", "Te", "Te", "Te", "Te", "Be", "Be", "Be", "Be", "Te", "Te", "Te", "Te", "Be", "Be", "Be", "Be", "Te", "Te", "Te", "Te", "Be", "Be", "Be", "Be", "Te", "Te", "Te", "Te", "Be", "Be", "Be", "Be", "Te", "Te", "Te", "Te", "Be", "Be", "Be", "Be", "Te", "Te", "Te", "Te", "Be", "Be", "Be", "Be", "Te", "Te", "Te", "Te", "Be", "Be", "Be", "Be", "Te", "Be", "Be", "Be", "Be", "Te", "Te", "Te", "Be", "Be", "Te", "Te", "Te", "Te", "Be", "Sn", "P", "Sn", "Sn", "Sn", "P", "P", "P", "P", "P", "P", "P", "P", "P", "P", "P", "P", "P", "P", "P", "Sn", "Sn", "Sn", "P", "P", "Sn", "Sn", "Sn", "P", "P", "P", "P", "P", "P", "P", "P", "P", "P", "P", "P", "P", "P", "P", "P", "P", "P", "Sn", "Sn", "Sn"], "cartesian_positions_angstrom": [[-6.278, -9.298, -17.491], [-10.305, -10.99, -17.221], [-6.871, -6.617, -16.33], [-1.978, -5.3, -17.43], [-6.929, -2.804, -16.743], [-8.051, -0.903, -16.845], [-8.119, -8.238, -16.862], [-3.984, -4.625, -16.98], [-8.261, -4.657, -15.471], [-3.439, -2.76, -15.892], [-3.734, -8.145, -15.873], [-5.533, -2.362, -15.069], [-1.542, -0.479, -14.53], [-8.874, -10.956, -14.928], [-6.093, -4.038, -13.752], [-4.185, -5.726, -14.244], [-2.4, -3.832, -14.13], [-4.863, -9.424, -13.87], [-10.652, -9.39, -13.783], [-7.878, -7.09, -12.215], [-6.0, -2.87, -11.95], [-2.14, -2.818, -12.111], [-5.809, -8.465, -12.069], [-8.067, -1.486, -12.065], [-9.937, -8.391, -12.01], [-4.075, -1.341, -12.004], [-3.919, -6.98, -11.669], [-7.983, -5.772, -10.131], [-6.041, -4.237, -9.944], [-1.966, -4.237, -10.063], [-5.993, -9.907, -10.056], [-10.004, -9.903, -10.032], [-8.018, -0.002, -10.061], [-4.006, 0.013, -9.992], [-3.994, -5.521, -9.807], [-1.975, -2.83, -8.038], [-6.019, -2.806, -7.985], [-6.014, -8.502, -8.029], [-10.001, -8.508, -8.018], [-8.011, -7.084, -8.027], [-8.003, -1.391, -8.016], [-3.992, -1.42, -7.998], [-4.002, -7.088, -7.945], [-10.006, -9.905, -6.004], [-6.004, -9.905, -6.004], [-6.004, -4.245, -6.004], [-2.001, -4.245, -6.004], [-8.005, -5.66, -6.004], [-4.002, -5.66, -6.004], [-4.002, 0.0, -6.004], [-8.005, 0.0, -6.004], [-8.005, -7.075, -4.002], [-4.002, -7.075, -4.002], [-4.002, -1.415, -4.002], [-8.005, -1.415, -4.002], [-6.004, -2.83, -4.002], [-2.001, -2.83, -4.002], [-6.004, -8.49, -4.002], [-10.006, -8.49, -4.002], [-6.004, -4.245, -2.001], [-2.001, -4.245, -2.001], [-6.004, -9.905, -2.001], [-10.006, -9.905, -2.001], [-4.002, 0.0, -2.001], [-8.005, 0.0, -2.001], [-4.002, -5.66, -2.001], [-8.005, -5.66, -2.001], [-4.002, -1.415, 0.0], [-8.005, -1.415, 0.0], [-4.002, -7.075, 0.0], [-8.005, -7.075, 0.0], [-6.004, -8.49, 0.0], [-10.006, -8.49, 0.0], [-2.001, -2.83, 0.0], [-6.004, -2.83, 0.0], [-6.004, -9.905, 2.001], [-10.006, -9.905, 2.001], [-2.001, -4.245, 2.001], [-6.004, -4.245, 2.001], [-4.002, -5.66, 2.001], [-8.005, -5.66, 2.001], [0.0, 0.0, 2.001], [-4.002, 0.0, 2.001], [-4.002, -7.075, 4.002], [-8.005, -7.075, 4.002], [-8.005, -1.415, 4.002], [-4.002, -1.415, 4.002], [-2.001, -2.83, 4.002], [-6.004, -2.83, 4.002], [-10.006, -8.49, 4.002], [-6.004, -8.49, 4.002], [-2.001, -4.245, 6.004], [-6.004, -4.245, 6.004], [-10.006, -9.905, 6.004], [-6.004, -9.905, 6.004], [0.0, 0.0, 6.004], [-4.002, 0.0, 6.004], [-8.005, -5.66, 6.004], [-4.002, -5.66, 6.004], [-8.013, -1.438, 7.98], [-3.995, -1.437, 8.011], [-4.013, -7.056, 8.014], [-8.001, -7.048, 8.033], [-10.007, -8.44, 7.964], [-2.0, -2.846, 7.984], [-6.012, -8.48, 7.988], [-6.01, -2.85, 8.054], [-10.007, -9.987, 9.856], [-8.012, -0.054, 9.982], [-4.029, -5.636, 10.018], [-7.988, -5.601, 10.03], [-4.001, -0.037, 10.021], [-6.011, -9.915, 9.996], [-2.006, -4.242, 10.012], [-6.011, -4.19, 10.148], [-5.967, -8.117, 11.543], [-1.997, -2.42, 11.545], [-8.03, -1.257, 12.075], [-4.069, -6.89, 12.104], [-7.919, -6.916, 12.139], [-4.04, -1.367, 12.13], [-6.101, -2.781, 12.277], [-10.028, -8.876, 12.516], [-6.054, -3.48, 14.444], [-7.607, -5.685, 15.065], [-3.594, -9.507, 15.122], [-3.742, -1.963, 15.245], [-7.399, -9.482, 15.267], [-7.394, -1.936, 15.276], [-3.468, -5.66, 15.433], [-5.956, -7.827, 15.472], [-5.996, -11.18, 15.407], [-1.996, -4.027, 15.509], [-10.0, -7.311, 15.535], [-5.948, -0.298, 15.564], [-5.686, -7.812, 17.686], [-5.685, -11.231, 17.619], [-1.692, -4.006, 17.718], [-9.664, -7.417, 17.716], [-5.72, -0.245, 17.774], [-8.234, -5.71, 17.898], [-4.239, -9.524, 17.846], [-8.005, -9.499, 17.903], [-8.016, -1.99, 17.878], [-4.033, -5.748, 18.02], [-4.318, -1.986, 17.987], [-5.76, -3.697, 18.188], [-7.92, -5.736, 20.535], [-3.898, -1.961, 20.595], [-3.903, -9.545, 20.522], [-3.634, -5.78, 20.699], [-7.614, -2.029, 20.617], [-7.669, -9.539, 20.605], [-10.18, -7.442, 20.942], [-6.142, -3.711, 20.397], [-6.214, -11.222, 20.684], [-2.207, -4.08, 20.851], [-6.198, -0.342, 20.974], [-6.206, -7.87, 20.888], [-10.112, -7.511, 23.198], [-6.185, -3.858, 23.387], [-6.127, -11.323, 22.912], [-2.182, -4.029, 23.104], [-6.179, -0.331, 23.238], [-6.139, -7.887, 23.124], [-8.853, -5.69, 23.741], [-4.825, -2.097, 23.607], [-4.794, -9.64, 23.462], [-4.374, -5.867, 23.434], [-8.415, -2.015, 23.392], [-8.384, -9.596, 23.424]]}, "structure_relaxed_in_r2scan": {"lattice_angstrom": [[-8.005, 0.0, 0.0], [-4.002, -11.32, 0.0], [-3.467, -5.176, 42.901]], "species": ["P", "P", "P", "P", "P", "P", "P", "P", "Sn", "P", "Sn", "P", "Sn", "Sn", "P", "Sn", "P", "P", "P", "Te", "Be", "Be", "Be", "Te", "Be", "Te", "Te", "Be", "Te", "Te", "Te", "Te", "Be", "Be", "Be", "Be", "Be", "Be", "Be", "Te", "Te", "Te", "Te", "Te", "Te", "Te", "Te", "Be", "Be", "Be", "Be", "Te", "Te", "Te", "Te", "Be", "Be", "Be", "Be", "Te", "Te", "Te", "Te", "Be", "Be", "Be", "Be", "Te", "Te", "Te", "Te", "Be", "Be", "Be", "Be", "Te", "Te", "Te", "Te", "Be", "Be", "Be", "Be", "Te", "Te", "Te", "Te", "Be", "Be", "Be", "Be", "Te", "Te", "Te", "Te", "Be", "Be", "Be", "Be", "Te", "Te", "Te", "Te", "Be", "Be", "Be", "Be", "Te", "Be", "Be", "Be", "Be", "Te", "Te", "Te", "Be", "Be", "Te", "Te", "Te", "Te", "Be", "Sn", "P", "Sn", "Sn", "Sn", "P", "P", "P", "P", "P", "P", "P", "P", "P", "P", "P", "P", "P", "P", "P", "Sn", "Sn", "Sn", "P", "P", "Sn", "Sn", "Sn", "P", "P", "P", "P", "P", "P", "P", "P", "P", "P", "P", "P", "P", "P", "P", "P", "P", "P", "Sn", "Sn", "Sn"], "cartesian_positions_angstrom": [[-6.257, -9.31, -17.483], [-10.294, -10.972, -17.225], [-6.847, -6.554, -16.503], [-1.942, -5.299, -17.445], [-6.967, -2.788, -16.763], [-8.038, -0.862, -16.844], [-8.089, -8.225, -16.858], [-3.954, -4.658, -16.992], [-8.253, -4.664, -15.439], [-3.435, -2.781, -15.913], [-3.748, -8.173, -15.834], [-5.532, -2.388, -15.109], [-1.583, -0.487, -14.493], [-8.888, -11.011, -14.867], [-6.085, -4.04, -13.76], [-4.18, -5.755, -14.238], [-2.417, -3.824, -14.121], [-4.894, -9.429, -13.834], [-10.679, -9.429, -13.75], [-7.904, -7.078, -12.226], [-6.004, -2.876, -11.942], [-2.132, -2.82, -12.091], [-5.827, -8.454, -12.049], [-8.059, -1.485, -12.043], [-9.954, -8.402, -11.991], [-4.078, -1.35, -11.99], [-3.927, -6.981, -11.665], [-7.989, -5.762, -10.127], [-6.044, -4.244, -9.948], [-1.971, -4.239, -10.053], [-5.995, -9.904, -10.048], [-10.007, -9.902, -10.022], [-8.016, 0.0, -10.047], [-4.007, 0.016, -9.991], [-3.994, -5.523, -9.806], [-1.976, -2.824, -8.031], [-6.02, -2.806, -7.987], [-6.013, -8.498, -8.027], [-10.001, -8.501, -8.014], [-8.011, -7.079, -8.032], [-8.004, -1.39, -8.012], [-3.993, -1.417, -8.001], [-4.003, -7.084, -7.946], [-10.006, -9.905, -6.004], [-6.004, -9.905, -6.004], [-6.004, -4.245, -6.004], [-2.001, -4.245, -6.004], [-8.005, -5.66, -6.004], [-4.002, -5.66, -6.004], [-4.002, 0.0, -6.004], [-8.005, 0.0, -6.004], [-8.005, -7.075, -4.002], [-4.002, -7.075, -4.002], [-4.002, -1.415, -4.002], [-8.005, -1.415, -4.002], [-6.004, -2.83, -4.002], [-2.001, -2.83, -4.002], [-6.004, -8.49, -4.002], [-10.006, -8.49, -4.002], [-6.004, -4.245, -2.001], [-2.001, -4.245, -2.001], [-6.004, -9.905, -2.001], [-10.006, -9.905, -2.001], [-4.002, 0.0, -2.001], [-8.005, 0.0, -2.001], [-4.002, -5.66, -2.001], [-8.005, -5.66, -2.001], [-4.002, -1.415, 0.0], [-8.005, -1.415, 0.0], [-4.002, -7.075, 0.0], [-8.005, -7.075, 0.0], [-6.004, -8.49, 0.0], [-10.006, -8.49, 0.0], [-2.001, -2.83, 0.0], [-6.004, -2.83, 0.0], [-6.004, -9.905, 2.001], [-10.006, -9.905, 2.001], [-2.001, -4.245, 2.001], [-6.004, -4.245, 2.001], [-4.002, -5.66, 2.001], [-8.005, -5.66, 2.001], [0.0, 0.0, 2.001], [-4.002, 0.0, 2.001], [-4.002, -7.075, 4.002], [-8.005, -7.075, 4.002], [-8.005, -1.415, 4.002], [-4.002, -1.415, 4.002], [-2.001, -2.83, 4.002], [-6.004, -2.83, 4.002], [-10.006, -8.49, 4.002], [-6.004, -8.49, 4.002], [-2.001, -4.245, 6.004], [-6.004, -4.245, 6.004], [-10.006, -9.905, 6.004], [-6.004, -9.905, 6.004], [0.0, 0.0, 6.004], [-4.002, 0.0, 6.004], [-8.005, -5.66, 6.004], [-4.002, -5.66, 6.004], [-8.013, -1.439, 7.978], [-3.995, -1.437, 8.006], [-4.012, -7.053, 8.014], [-7.999, -7.048, 8.031], [-10.006, -8.445, 7.964], [-2.001, -2.845, 7.981], [-6.007, -8.481, 7.984], [-6.006, -2.85, 8.044], [-10.006, -9.991, 9.851], [-8.005, -0.064, 9.978], [-4.032, -5.644, 10.023], [-7.979, -5.599, 10.02], [-4.001, -0.038, 10.007], [-6.005, -9.921, 9.988], [-2.006, -4.242, 10.014], [-6.004, -4.187, 10.135], [-5.964, -8.143, 11.558], [-1.994, -2.421, 11.554], [-8.018, -1.258, 12.075], [-4.065, -6.906, 12.11], [-7.911, -6.916, 12.118], [-4.024, -1.334, 12.12], [-6.061, -2.753, 12.252], [-10.01, -8.897, 12.524], [-6.007, -3.434, 14.441], [-7.566, -5.684, 15.03], [-3.592, -9.496, 15.131], [-3.754, -1.998, 15.321], [-7.376, -9.509, 15.222], [-7.366, -1.919, 15.256], [-3.449, -5.656, 15.412], [-5.955, -7.836, 15.476], [-6.021, -11.243, 15.436], [-2.001, -4.002, 15.517], [-10.022, -7.34, 15.552], [-5.923, -0.262, 15.579], [-5.676, -7.835, 17.664], [-5.695, -11.241, 17.634], [-1.674, -4.005, 17.711], [-9.656, -7.413, 17.715], [-5.718, -0.227, 17.77], [-8.238, -5.717, 17.902], [-4.249, -9.541, 17.86], [-7.978, -9.493, 17.918], [-8.002, -1.993, 17.872], [-4.023, -5.756, 18.031], [-4.34, -1.983, 18.022], [-5.778, -3.704, 18.214], [-7.941, -5.739, 20.569], [-3.913, -1.96, 20.661], [-3.918, -9.547, 20.569], [-3.629, -5.773, 20.726], [-7.62, -2.013, 20.615], [-7.668, -9.516, 20.617], [-10.188, -7.447, 20.954], [-6.157, -3.711, 20.402], [-6.243, -11.213, 20.707], [-2.245, -4.063, 20.882], [-6.236, -0.336, 20.995], [-6.232, -7.846, 20.886], [-10.098, -7.529, 23.187], [-6.183, -3.862, 23.356], [-6.139, -11.326, 22.918], [-2.174, -4.032, 23.122], [-6.156, -0.333, 23.247], [-6.121, -7.898, 23.098], [-8.836, -5.707, 23.721], [-4.823, -2.121, 23.596], [-4.778, -9.662, 23.436], [-4.398, -5.872, 23.458], [-8.448, -2.002, 23.445], [-8.391, -9.588, 23.417]]}}], "notes_on_the_results": {"notes": ["the search could add or remove atoms at the chemical potentials given, as if from a reservoir, and the interface energy includes what that gained; had the two crystals been their only source, with pure elements left over, the same cells would give 0.91 J/m², or less if those elements reacted in turn"]}, "run_times": ["structure search with the learned potential PET-MAD, 2 runs (119 to 171 atoms): 601 to 844 s each on 16 vCPUs (AMD EPYC).", "r²SCAN relaxation in our DFT code, 2 runs (119 to 171 atoms): 117 to 202 s each on 16 vCPUs (AMD EPYC).", "r²SCAN single point in our DFT code (119 atoms): 271 s on 16 vCPUs (AMD EPYC).", "r²SCAN single point in our DFT code (171 atoms): 118 s on 16 vCPUs (AMD EPYC)."]}